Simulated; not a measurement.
{"formula": "SrZrO3", "space_group": "Pnma", "property": "the gap in a hybrid whose exact exchange follows the crystal's screening at every distance", "method": {"name": "a range-separated dielectric-dependent hybrid, starting from the crystal as relaxed in r²SCAN", "program": "dft", "run_in": "DD-RSH-CAM with spin–orbit coupling", "in_general": "DD-RSH-CAM (Chen et al., 2018, Phys. Rev. Materials 2, 073803) has full exact exchange at short range, and at long range a share 1/ε∞, by r²SCAN. Elements beyond Ni bring spin–orbit coupling, except beside some lanthanides. Zero-point motion is omitted. On 37 semiconductors without O or Cu, at measured cells, its mean error was 0.16 eV, and plain HSE06's 0.22. Many oxides' gaps are 0.5 to 1 eV too wide. The DFT code gives the permittivity, the screening and the levels. Our own scripts fit the range, and find the band edges, taking levels between the k-mesh's points from a like hybrid of shorter range.", "caveats": ["Where a band edge is made of d levels whose shell isn't full, DD-RSH-CAM's gap can be far too wide: by 1 to 3 eV in the monoxides from MnO to NiO (Liu et al., 2020, J. Phys.: Condens. Matter 32, 015502). In our tests it is 0.7 eV too wide in TiO₂, whose shell is empty, and in LiCoO₂, whose cobalt has no moment, it is 6.5 eV where HSE06 gives 4.2."]}, "notes": ["The DFT code calculated the crystal as relaxed in r²SCAN, with no atom moved, and made its orbitals self-consistent in the dielectric-dependent hybrid DD-RSH-CAM. Here its share of exact exchange falls from 100% at short range to 23.6% at long range, and the rest is PBE's. The share is half way down when two electrons are 0.34 Å apart.", "Where a band edge is made of d levels whose shell isn't full, DD-RSH-CAM's gap can be far too wide: by 1 to 3 eV in the monoxides from MnO to NiO (Liu et al., 2020, J. Phys.: Condens. Matter 32, 015502). In our tests it is 0.7 eV too wide in TiO₂, whose shell is empty, and in LiCoO₂, whose cobalt has no moment, it is 6.5 eV where HSE06 gives 4.2."], "structure": {"cell": {"a": 5.839, "b": 8.209, "c": 5.794}, "sites": [["Sr", "4c", 0.0303, 0.25, 0.4933], ["Zr", "4a", 0, 0, 0], ["O", "4c", 0.4814, 0.25, 0.5744], ["O", "8d", 0.2147, 0.5393, 0.7145]], "relaxed_in": "r²SCAN", "starting_structure": "a measured one from the Crystallography Open Database"}, "values": {"band_gap_by_DD-RSH-CAM_in_eV": 6.6, "excess_of_the_least_direct_gap_over_the_band_gap_by_DD-RSH-CAM_in_eV": 0.05, "electronic_permittivity_by_r²SCAN": 4.25, "inverse_range_of_the_screening_in_Å⁻¹": 1.41}, "notes_on_the_results": {"notes": ["The share at long range is the inverse of the electronic permittivity, which by perturbation theory in r²SCAN is 4.25, the mean of the principal values 4.23, 4.24 and 4.27.", "The inverse range, μ = 1.41 Å⁻¹, is fitted to the screening, as calculated at 1148 wavevectors in the random-phase approximation on r²SCAN's bands.", "Band gap in DD-RSH-CAM, with spin–orbit coupling: 6.60 eV, indirect, from the zone-boundary point k = (0.5, 0, 0.5) to Γ. The least direct gap is 6.65 eV, at Γ. Without the coupling the band gap is the same. The change that the coupling makes was found on a coarser k-mesh. Here k is in the reciprocal axes of the conventional cell."]}, "run_times": {"this_calculation": ["r²SCAN DFPT permittivity and Born charges with their ground state (20 atoms, 36 k-points, further k-points of its own for the field's response): 1.8 min on 4 vCPUs (Intel Xeon).", "RPA@r²SCAN dielectric matrix at one q-point with its ground state (20 atoms, 2 k-points, 1,159 empty bands, 150 eV screening cutoff): 16 s on 16 vCPUs (AMD EPYC).", "DD-RSH-CAM single point, 2 runs (20 atoms): 35 s (24 k-points) and 36 s (3×3×3 k-mesh) on 16 vCPUs (AMD EPYC).", "DD-RSH-CAM's screened stand-in single point with band energies, 2 runs (20 atoms): 96 s (24 k-points, bands at 7 k-points) and 2.7 min (3×3×3 k-mesh, bands at 10 k-points) on 16 vCPUs.", "r²SCAN+SOC single point with band energies (20 atoms, 24 k-points, with a search for the band edges over many further k-points): 21 s on 16 vCPUs (AMD EPYC).", "DD-RSH-CAM+SOC single point (20 atoms, 3×3×3 k-mesh): 6.7 min on 16 vCPUs (AMD EPYC).", "DD-RSH-CAM's screened stand-in+SOC single point with band energies (20 atoms, 3×3×3 k-mesh, bands at 2 k-points): 4.1 min on 32 vCPUs (AMD EPYC).", "Together these used 5.7 vCPU-hours."]}}